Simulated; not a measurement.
{"formula": "BaGdAuS3", "space_group": "Cmcm", "property": "relaxed structure and formation energy", "method": {"name": "r²SCAN", "program": "dft", "known_error": "On compounds other than oxides and halides in our tests, it missed measured formation enthalpies by 0.06 eV per atom and volumes by 1.6% on average. Its competing phases and elements may have used any of our builds. Put on one zero, their energies agreed within 0.13 meV per atom in nine of ten, but about one magnetic run in fifty ended in another state."}, "notes": ["A learned potential took the relaxation's first steps, and DFT finished it. No distortion of lower symmetry was looked for, except any that an order of spins or orbitals brings, so the crystal may be unstable against one.", "The values with spin–orbit coupling rest on a further run, with no atom moved and the spins started along c. All the others leave it out.", "The hull is built from a list of measured and predicted phases of these elements, in the same method. Most of those were relaxed by a learned potential and then loosely by DFT, which in a few left the potential's cell as it was.", "In our tests the cohesive energies of 22 transition metals missed by 0.4 eV per atom on average, and a compound carries its elements' errors in proportion.", "A label such as S1 counts that element's sites, in the structure's order.", "Our list of phases has no other structure of this formula, so none was compared.", "Its gap is called direct or indirect in the zone of the magnetic cell, which is twice as large as the crystal's primitive cell and folds its bands.", "The gap in r²SCAN is typically 20 to 30% too narrow, by our tests.", "r²SCAN can choose the wrong magnetic order, or give one to a crystal that really has none."], "values": {"formation_energy_eV_per_atom": -1.823, "energy_above_hull_meV_per_atom": 59, "cohesive_energy_eV_per_atom": 4.88, "band_gap_eV": 1.97, "gap_is_direct": false, "least_direct_gap_eV": 2.14, "density_g_per_cm3": 6.62, "volume_Å3_per_atom": 24.57, "magnetic_order": "antiferromagnetic", "kind_of_order_is_decided_in_this_method": true, "net_moment_μB_per_formula_unit": 0.0, "formation_energy_with_spin_orbit_eV_per_atom": -1.822, "band_gap_with_spin_orbit_eV": 1.95, "dimensions_of_bonding": 3, "is_polar": false, "nearest_neighbours_Å": {"Au–S": 2.47, "Gd–S": 2.8, "Ba–S": 3.12}, "neighbours": {"Ba": "8 S (2 at 3.12, 4 at 3.34 and 2 at 3.48 Å)", "Gd": "6 S (2 at 2.80 and 4 at 2.83 Å) and 4 Au at 3.36 Å [GdS₆ octahedron, angles 86 to 94°]", "Au": "4 S (2 at 2.47 and 2 at 2.59 Å) and 4 Gd at 3.36 Å [AuS₄ tetrahedron, angles 105 to 114°]", "S1": "2 Au at 2.59 Å, 2 Gd at 2.80 Å and 2 Ba at 3.12 Å", "S2": "1 Au at 2.47 Å, 2 Gd at 2.83 Å and 3 Ba (2 at 3.34 and 1 at 3.48 Å)"}, "shortest_distances_of_other_pairs_Å": {"Ba–Au": 3.61}, "lowest_mixture_of_other_formulas": [{"formula": "BaGd2S4", "space_group": "Pnma", "share_of_atoms": 0.583, "formation_energy_eV_per_atom": -2.441, "structure_is_from": "the Materials Project"}, {"formula": "BaAu2S2", "space_group": "I4_1/amd", "share_of_atoms": 0.417, "formation_energy_eV_per_atom": -1.099}], "energy_above_that_mixture_meV_per_atom": 59}, "structure": {"cell": {"a": 4.125, "b": 13.744, "c": 10.401}, "sites": [["Ba", "4c", 0, 0.2537, 0.25], ["Gd", "4a", 0, 0, 0], ["Au", "4c", 0, 0.5381, 0.25], ["S", "4c", 0, 0.9239, 0.25], ["S", "8f", 0, 0.3642, 0.5511]], "relaxed_in": "r²SCAN", "before_relaxation": {"source": "a calculated one from the Alexandria database", "space_group": "Cmcm", "cell": {"a": 4.148, "b": 13.825, "c": 10.443}, "sites": [["Ba", "4c", 0, 0.2528, 0.25], ["Gd", "4a", 0, 0, 0], ["Au", "4c", 0, 0.5365, 0.25], ["S", "4c", 0, 0.9232, 0.25], ["S", "8f", 0, 0.3648, 0.5511]]}}, "notes_on_the_results": {"notes": ["The lowest orders that were compared lie within 1 meV per magnetic atom of each other, so in this method the crystal would order only below about 10 K, if at all, unless other pairs of spins couple more strongly.", "Through its 8 S, Ba shares faces with 2 Ba, edges with 4 Ba, 6 Gd and 3 Au, and corners with 4 Gd and 4 Au. Through its 6 S, Gd shares edges with 6 Ba, 2 Gd and 4 Au, and corners with 4 Ba and 2 Gd (Gd–S–Gd 136°). Through its 4 S, Au shares edges with 3 Ba and 4 Gd, and corners with 4 Ba and 2 Au (Au–S–Au 105°).", "The formation energy is relative to bcc Ba, ferromagnetic hcp Gd, fcc Au and orthorhombic S₈."]}, "run_times": {"relaxation_and_ground_state": ["The learned potential PET-OMat, first guess at the structure, which DFT may not use (12 atoms): 9 s on 4 vCPUs (AMD EPYC).", "r²SCAN single point, 12 runs (spin-polarised): from 16 s (12 atoms, 24 k-points, light settings) to 43 s (24 atoms, 15 k-points, light settings) on 4 vCPUs (Intel Xeon), summing to 5.7 min.", "r²SCAN single point, 3 runs (spin-polarised): from 18 s (12 atoms, 144 k-points) to 55 s (24 atoms, 72 k-points) on 16 vCPUs (Intel Xeon), summing to 99 s.", "r²SCAN relaxation (12 atoms, 48 k-points, spin-polarised, 6 steps): 25 s on 16 vCPUs (Intel Xeon).", "r²SCAN single point with band energies, 3 runs (24 atoms, spin-polarised): from 26 s (12 k-points, bands at 13 k-points) to 1.7 min (72 k-points, bands at 68 k-points) on 16 vCPUs (Intel Xeon), summing to 3.3 min.", "r²SCAN+SOC single point with band energies (24 atoms, 12 k-points, bands at 13 k-points): 2.1 min on 16 vCPUs (Intel Xeon).", "Together these used 2.4 vCPU-hours."]}}